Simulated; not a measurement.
{"formula": "Tm", "space_group": "P6_3/mmc", "property": "the elastic constants, and the bulk, shear and Young's moduli", "method": {"name": "small strains, starting from the crystal as relaxed in optB88-vdW", "program": "VASP 6.6.1", "run_in": "optB88-vdW", "as_run": ["VASP strained the relaxed crystal, in optB88-vdW."], "in_general": "The cell is strained slightly along each independent direction, its atoms are relaxed, and the elastic constants are read from the stresses, in the ground state's own method and magnetic order. The moduli are Hill's means for a dense polycrystal at 0 K. They say how a perfect crystal gives at first, and nothing of when it yields or breaks. Our DFT code, VASP or ABINIT gives the forces and stresses, and our own scripts fit the constants to them. Outside our DFT code they also relax the atoms, and they correct VASP's stress for its cutoff.", "caveats": ["Our PAW files hold the 4f electrons of Tm in the core, as those of a trivalent ion, so its 4f moments and levels are left out unless a method treats that shell by name."]}, "notes": ["VASP strained the relaxed crystal, in optB88-vdW."], "structure": {"cell": {"a": 3.527, "c": 5.466}, "sites": [["Tm", "2c", "1/3", "2/3", 0.25]], "relaxed_in": "optB88-vdW", "starting_structure": "a measured one from the Crystallography Open Database"}, "values": {"bulk_modulus_in_GPa": 48, "shear_modulus_in_GPa": 31, "Young's_modulus_in_GPa": 77}, "notes_on_the_results": {"notes": ["Elastic constants in GPa (atoms relaxed under strains of about 2%, x along a and y in the plane of a and b): C₁₁ = 89.6, C₁₂ = 28.2, C₁₃ = 26.2, C₃₃ = 95.3, C₄₄ = 30.3.", "A polycrystal, by Hill's mean: bulk modulus 48.4 GPa, shear modulus 31.1 GPa, Young's modulus 76.9 GPa, Poisson's ratio 0.24."]}, "run_times": {"this_calculation": ["The learned potential PET-OMat, finite-difference Hessian to precondition DFT's relaxation, 4 runs (2 atoms): 1 to 13 s each on 4 vCPUs (AMD EPYC), summing to 27 s.", "VASP, optB88-vdW relaxation in a fixed cell for the elastic constants, 4 runs (2 atoms, 7,935 k-points): from 28 s (1 step) to 5.0 min (3 steps) on 16 vCPUs, summing to 9.8 min.", "Together these used 2.6 vCPU-hours."]}}